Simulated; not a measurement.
{"formula": "C9H15BN8", "space_group": "P-1", "property": "electric field gradients and quadrupole couplings", "method": {"name": "r²SCAN+rVV10", "program": "dft", "known_error": "In our tests on 74 crystals, 83 quadrupole couplings of various elements lay typically 10% from the measured ones, and within 25% four times in five, though small ones can be far off."}, "notes": ["The gradients are for atoms at rest. Vzz is the tensor's principal value of largest size. A coupling is the size of eQVzz/h, for the isotope's tabulated quadrupole moment Q (Stone, IAEA, INDC(NDS)-0833, 2021). A site's number counts its element's sites in the structure's order.", "Our tests had no ²H, and no ¹⁴N in a molecule. Where water or a CH₃, NH₃ or NH₄ group turns, a measured coupling is an average, and can be far smaller.", "The remaining notes are on the crystal's structure and ground state.", "In a crystal of molecules, the gap in r²SCAN+rVV10 was typically 35 to 45% narrower than by G₀W₀ in our tests."], "values": {"sites": {"C1": {"Vzz_1e21_V_per_m2": -1.7, "asymmetry": 0.73}, "C2": {"Vzz_1e21_V_per_m2": 4.25, "asymmetry": 0.07}, "C3": {"Vzz_1e21_V_per_m2": -2.57, "asymmetry": 0.41}, "C4": {"Vzz_1e21_V_per_m2": -2.11, "asymmetry": 0.59}, "C5": {"Vzz_1e21_V_per_m2": -2.82, "asymmetry": 0.33}, "C6": {"Vzz_1e21_V_per_m2": -2.07, "asymmetry": 0.24}, "C7": {"Vzz_1e21_V_per_m2": -1.72, "asymmetry": 0.71}, "C8": {"Vzz_1e21_V_per_m2": -2.09, "asymmetry": 0.57}, "C9": {"Vzz_1e21_V_per_m2": 4.1, "asymmetry": 0.08}, "H1": {"Vzz_1e21_V_per_m2": 2.81, "asymmetry": 0.07, "isotope": "2H", "quadrupole_coupling_size_MHz": 0.194, "highest_NQR_line_MHz": 0.149}, "H2": {"Vzz_1e21_V_per_m2": 2.84, "asymmetry": 0.08, "isotope": "2H", "quadrupole_coupling_size_MHz": 0.196, "highest_NQR_line_MHz": 0.151}, "H3": {"Vzz_1e21_V_per_m2": 2.85, "asymmetry": 0.09, "isotope": "2H", "quadrupole_coupling_size_MHz": 0.197, "highest_NQR_line_MHz": 0.152}, "H4": {"Vzz_1e21_V_per_m2": 2.75, "asymmetry": 0.09, "isotope": "2H", "quadrupole_coupling_size_MHz": 0.19, "highest_NQR_line_MHz": 0.147}, "H5": {"Vzz_1e21_V_per_m2": 2.64, "asymmetry": 0.08, "isotope": "2H", "quadrupole_coupling_size_MHz": 0.182, "highest_NQR_line_MHz": 0.14}, "H6": {"Vzz_1e21_V_per_m2": 2.83, "asymmetry": 0.09, "isotope": "2H", "quadrupole_coupling_size_MHz": 0.196, "highest_NQR_line_MHz": 0.151}, "H7": {"Vzz_1e21_V_per_m2": 2.89, "asymmetry": 0.09, "isotope": "2H", "quadrupole_coupling_size_MHz": 0.2, "highest_NQR_line_MHz": 0.154}, "H8": {"Vzz_1e21_V_per_m2": 2.59, "asymmetry": 0.11, "isotope": "2H", "quadrupole_coupling_size_MHz": 0.179, "highest_NQR_line_MHz": 0.139}, "H9": {"Vzz_1e21_V_per_m2": 2.6, "asymmetry": 0.12, "isotope": "2H", "quadrupole_coupling_size_MHz": 0.179, "highest_NQR_line_MHz": 0.14}, "H10": {"Vzz_1e21_V_per_m2": 2.67, "asymmetry": 0.07, "isotope": "2H", "quadrupole_coupling_size_MHz": 0.185, "highest_NQR_line_MHz": 0.142}, "H11": {"Vzz_1e21_V_per_m2": 2.82, "asymmetry": 0.09, "isotope": "2H", "quadrupole_coupling_size_MHz": 0.195, "highest_NQR_line_MHz": 0.151}, "H12": {"Vzz_1e21_V_per_m2": 1.86, "asymmetry": 0.06, "isotope": "2H", "quadrupole_coupling_size_MHz": 0.128, "highest_NQR_line_MHz": 0.098}, "H13": {"Vzz_1e21_V_per_m2": 2.75, "asymmetry": 0.09, "isotope": "2H", "quadrupole_coupling_size_MHz": 0.19, "highest_NQR_line_MHz": 0.147}, "H14": {"Vzz_1e21_V_per_m2": 1.85, "asymmetry": 0.05, "isotope": "2H", "quadrupole_coupling_size_MHz": 0.128, "highest_NQR_line_MHz": 0.098}, "H15": {"Vzz_1e21_V_per_m2": 2.75, "asymmetry": 0.08, "isotope": "2H", "quadrupole_coupling_size_MHz": 0.19, "highest_NQR_line_MHz": 0.147}, "B": {"Vzz_1e21_V_per_m2": -1.67, "asymmetry": 0.7, "Vzz_axis": "at 32° to the line to its nearest atom, an H", "isotope": "11B", "quadrupole_coupling_size_MHz": 1.64, "highest_NQR_line_MHz": 0.884}, "N1": {"Vzz_1e21_V_per_m2": -7.6, "asymmetry": 0.06, "isotope": "14N", "quadrupole_coupling_size_MHz": 3.76, "highest_NQR_line_MHz": 2.87}, "N2": {"Vzz_1e21_V_per_m2": -4.11, "asymmetry": 0.05, "isotope": "14N", "quadrupole_coupling_size_MHz": 2.03, "highest_NQR_line_MHz": 1.55}, "N3": {"Vzz_1e21_V_per_m2": -8.75, "asymmetry": 0.65, "isotope": "14N", "quadrupole_coupling_size_MHz": 4.32, "highest_NQR_line_MHz": 3.95}, "N4": {"Vzz_1e21_V_per_m2": 5.59, "asymmetry": 0.03, "isotope": "14N", "quadrupole_coupling_size_MHz": 2.76, "highest_NQR_line_MHz": 2.1}, "N5": {"Vzz_1e21_V_per_m2": -4.04, "asymmetry": 0.03, "isotope": "14N", "quadrupole_coupling_size_MHz": 2.0, "highest_NQR_line_MHz": 1.51}, "N6": {"Vzz_1e21_V_per_m2": -8.71, "asymmetry": 0.66, "isotope": "14N", "quadrupole_coupling_size_MHz": 4.3, "highest_NQR_line_MHz": 3.94}, "N7": {"Vzz_1e21_V_per_m2": -7.58, "asymmetry": 0.05, "isotope": "14N", "quadrupole_coupling_size_MHz": 3.75, "highest_NQR_line_MHz": 2.86}, "N8": {"Vzz_1e21_V_per_m2": 5.66, "asymmetry": 0.02, "isotope": "14N", "quadrupole_coupling_size_MHz": 2.8, "highest_NQR_line_MHz": 2.11}}}, "structure": {"cell": {"a": 6.949, "b": 8.809, "c": 10.023, "alpha": 83.29, "beta": 88.76, "gamma": 86.66}, "sites": [["C", "2i", 0.0564, 0.3235, 0.2902], ["C", "2i", 0.1048, 0.31, 0.6649], ["C", "2i", 0.155, 0.1557, 0.8902], ["C", "2i", 0.171, 0.4521, 0.1216], ["C", "2i", 0.2383, 0.0153, 0.9335], ["C", "2i", 0.2631, 0.0503, 0.7122], ["C", "2i", 0.2712, 0.93, 0.3287], ["C", "2i", 0.3998, 0.7312, 0.432], ["C", "2i", 0.4086, 0.8043, 0.8199], ["H", "2i", 0.0488, 0.6934, 0.3516], ["H", "2i", 0.0364, 0.7487, 0.6451], ["H", "2i", 0.0842, 0.2414, 0.9455], ["H", "2i", 0.1323, 0.4107, 0.713], ["H", "2i", 0.1832, 0.3148, 0.5694], ["H", "2i", 0.1985, 0.5077, 0.0216], ["H", "2i", 0.2038, 0.0436, 0.3064], ["H", "2i", 0.2575, 0.9538, 0.0327], ["H", "2i", 0.2972, 0.0279, 0.6101], ["H", "2i", 0.3127, 0.7136, 0.8537], ["H", "2i", 0.4608, 0.6455, 0.5078], ["H", "2i", 0.4232, 0.5076, 0.6964], ["H", "2i", 0.4591, 0.7928, 0.718], ["H", "2i", 0.4859, 0.3966, 0.8799], ["H", "2i", 0.5309, 0.7988, 0.887], ["B", "2i", 0.4577, 0.5662, 0.2335], ["N", "2i", 0.0279, 0.3602, 0.1566], ["N", "2i", 0.1729, 0.1751, 0.7525], ["N", "2i", 0.2064, 0.3857, 0.3371], ["N", "2i", 0.2796, 0.4691, 0.2267], ["N", "2i", 0.304, 0.9522, 0.8208], ["N", "2i", 0.313, 0.8404, 0.2337], ["N", "2i", 0.3216, 0.868, 0.4541], ["N", "2i", 0.3969, 0.7115, 0.3017]], "relaxed_in": "r²SCAN+rVV10", "starting_structure": "a measured one from the Crystallography Open Database"}, "ground_state": {"method": "r²SCAN+rVV10", "program": "dft", "energy_above_hull_meV_per_atom": 252, "magnetic_order": "none"}, "notes_on_the_results": {"notes": ["By Löwdin's projections, B's p orbital along the axis of Vzz holds 1.00 electrons, and the two across it 0.66 each on average. These counts move charge from anions to cations, so they compare only between sites with like neighbours, and to about 0.03 electron. In our tests such counts followed large changes of a gradient, but not always those of about 10%."]}, "run_times": {"this_property": ["r²SCAN+rVV10 single point with electric field gradients (66 atoms, 72 k-points): 15 s on 16 vCPUs (AMD EPYC).", "r²SCAN+rVV10 single point (66 atoms, 72 k-points): 65 s on 16 vCPUs (Intel Xeon).", "Together these used 21 vCPU-minutes."]}}